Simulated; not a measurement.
{"formula": "SnNbMoO6", "space_group": "P4_2nm", "property": "relaxed structure and formation energy", "method": {"name": "r²SCAN+U (U = 2.7 eV on Mo)", "program": "dft", "known_error": "On oxides and halides with a U in our tests, it missed measured formation enthalpies by 0.03 eV per atom and volumes by 1% on average. Its competing phases and elements may have used one too. Put on one zero, their energies agreed within 0.13 meV per atom in nine of ten, but about one magnetic run in fifty ended in another state."}, "notes": ["DFT took every step of the relaxation. No distortion of lower symmetry was looked for, except any that an order of spins or orbitals brings, so the crystal may be unstable against one.", "The values with spin–orbit coupling rest on a further run, with no atom moved and the spins started along c. All the others leave it out.", "The hull is built from a list of measured and predicted phases of these elements, in the same method. Most of those were relaxed by a learned potential and then loosely by DFT, which in a few left the potential's cell as it was.", "The energies of the metals with a U, and of O₂, F₂ and Cl₂, each have a shift that is fitted to measured formation enthalpies.", "A label such as O1 counts that element's sites, in the structure's order.", "Our list of phases has no other structure of this formula, so none was compared.", "The gap in r²SCAN+U may be too narrow, but a U on Mo or W can also open a gap in a crystal that is really a metal.", "r²SCAN+U can choose the wrong magnetic order, or give one to a crystal that really has none."], "structure": {"cell": {"a": 4.781, "c": 9.5}, "sites": [["Sn", "2a", 0, 0, 0], ["Nb", "2a", 0, 0, 0.3359], ["Mo", "2a", 0, 0, 0.6672], ["O", "4c", 0.1876, 0.1876, 0.1716], ["O", "4c", 0.196, 0.196, 0.4889], ["O", "4c", 0.202, 0.202, 0.8376]], "relaxed_in": "r²SCAN+U (U = 2.7 eV on Mo)", "before_relaxation": {"source": "a calculated one from the Alexandria database", "space_group": "P4_2nm", "cell": {"a": 4.86, "c": 9.627}, "sites": [["Sn", "2a", 0, 0, 0], ["Nb", "2a", 0, 0, 0.3367], ["Mo", "2a", 0, 0, 0.6673], ["O", "4c", 0.187, 0.187, 0.1715], ["O", "4c", 0.1961, 0.1961, 0.4887], ["O", "4c", 0.2018, 0.2018, 0.8378]]}}, "values": {"formation_energy_eV_per_atom": -2.367, "energy_above_hull_meV_per_atom": 16, "band_gap_eV": 1.57, "gap_is_direct": false, "least_direct_gap_eV": 1.61, "density_g_per_cm3": 6.17, "volume_Å3_per_atom": 12.06, "magnetic_order": "antiferromagnetic", "kind_of_order_is_decided_in_this_method": true, "net_moment_μB_per_formula_unit": 0.0, "formation_energy_with_spin_orbit_eV_per_atom": -2.364, "band_gap_with_spin_orbit_eV": 1.57, "dimensions_of_bonding": 3, "is_polar": true, "nearest_neighbours_Å": {"Nb–O": 1.97, "Sn–O": 2.06, "Mo–O": 2.11}, "neighbours": {"Sn": "6 O (4 at 2.06 and 2 at 2.07 Å) [SnO₆ octahedron, angles 76 to 101°]", "Nb": "6 O (2 at 1.97, 2 at 2.01 and 2 at 2.02 Å) [NbO₆ octahedron, angles 78 to 99°]", "Mo": "6 O (2 at 2.11, 2 at 2.12 and 2 at 2.15 Å) [MoO₆ octahedron, angles 76 to 102°]", "O1": "1 Nb at 2.01 Å, 1 Sn at 2.07 Å and 1 Mo at 2.11 Å", "O2": "1 Nb at 1.97 Å, 1 Sn at 2.06 Å and 1 Mo at 2.15 Å", "O3": "1 Nb at 2.02 Å, 1 Sn at 2.06 Å and 1 Mo at 2.12 Å"}, "shortest_distances_of_other_pairs_Å": {"Nb–Mo": 3.15, "Sn–Mo": 3.16, "Sn–Nb": 3.19}, "lowest_mixture_of_other_formulas": [{"formula": "NbMoO4", "space_group": "I4_1md", "share_of_atoms": 0.667, "formation_energy_eV_per_atom": -2.591, "structure_is_from": "our own calculations"}, {"formula": "SnO2", "space_group": "P4_2/mnm", "share_of_atoms": 0.333, "formation_energy_eV_per_atom": -1.968, "structure_is_from": "the Materials Project"}], "energy_above_that_mixture_meV_per_atom": 16}, "notes_on_the_results": {"notes": ["Through its 6 O, Sn shares edges with 1 Nb and 1 Mo, and corners with 4 Nb and 4 Mo. Through its 6 O, Nb shares edges with 1 Sn and 1 Mo, and corners with 4 Sn and 4 Mo. Through its 6 O, Mo shares edges with 1 Sn and 1 Nb, and corners with 4 Sn and 4 Nb.", "The formation energy is relative to grey Sn, bcc Nb, Mo's fitted energy and O₂'s fitted energy.", "Occupations of the d shells' natural orbitals, out of 1 for each spin, with U = 2.7 eV on Mo: Mo, majority 0.98, 0.97 × 2, 0.29 × 2 and minority 0.25 × 2, 0.10 × 2, 0.07.", "The band gap is indirect, from a point near k = (0.18, 0.18, 0.49) to Γ. The least direct gap lies at a point near k = (0.28, 0.28, 0.5). Here k is in the reciprocal axes of the conventional cell."]}, "run_times": {"relaxation_and_ground_state": ["The learned potential PET-MAD, first guess at the structure, which DFT may not use (18 atoms): 17 s on 4 vCPUs (AMD EPYC).", "r²SCAN+U single point, 19 runs: from 12 s (18 atoms, 75 k-points, light settings) to 65 s (18 atoms, 192 k-points, spin-polarised) on 4 vCPUs, summing to 9.8 min.", "r²SCAN+U single point, 8 runs (spin-polarised): from 19 s to 31 s (both of those: 36 atoms, 32 k-points, light settings) on 16 vCPUs (AMD EPYC), summing to 3.0 min.", "r²SCAN+U search for the lowest filling of the orbitals, 2 runs (18 atoms, 18 k-points, spin-polarised, light settings): 30 to 88 s each on 4 vCPUs.", "r²SCAN+U relaxation, 2 runs (18 atoms, 75 k-points, spin-polarised): 13 s (3 steps) and 24 s (9 steps) on 16 vCPUs (AMD EPYC).", "r²SCAN+U relaxation (18 atoms, 32 k-points, spin-polarised, 6 steps): 39 s on 4 vCPUs (AMD EPYC).", "r²SCAN+U single point with band energies, 2 runs (18 atoms, 192 k-points, spin-polarised): 31 s (bands at 65 k-points) and 35 s (bands at 68 k-points) on 16 vCPUs (AMD EPYC).", "r²SCAN+U single point with band energies (18 atoms, 36 k-points, bands at 18 k-points, spin-polarised): 49 s on 4 vCPUs (Intel Xeon).", "r²SCAN+U+SOC single point with band energies (18 atoms, 36 k-points, bands at 18 k-points): 51 s on 16 vCPUs (AMD EPYC).", "Together these used 2.4 vCPU-hours."]}}